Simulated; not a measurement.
{"film": "amorphous In–Ga–Zn oxide (In:Ga:Zn = 3:2:1)", "defect": "one H in an oxygen vacancy", "method": "Plane-wave PAW DFT in VASP 6.6.1, with the potentials In_d, Ga_d_GW, Zn, O and H, at 450 eV, in a periodic amorphous cell of about 72 metal atoms, made self-consistent at the one k-point (¼, ¼, ¼). Each run begins with a rough one in PBEsol, which in a charged cell gives a BRMIX warning, as it starts from neutral atoms. Every run is a single point at a structure that r²SCAN relaxed in our DFT code, in a cell that a learned potential had quenched. A defect's structure is a minimum from a search about one site. It needn't be the lowest there, nor its charge the stable one. The cell has one defect for about 100 O, and a uniform background cancels any charge. Its O are matched to the perfect film's by the least movement, which also names any vacant site, and a distance from the defect is from the nearest of that site and its H. r²SCAN and LAK are meta-GGAs, and HSE06 is a screened hybrid. A shift is a core electron's binding energy, as XPS sees it, less its element's mean in the perfect cell. An initial-state shift has no hole, and is that of the depth of r²SCAN's 1s level, for the metals too. A shift with the hole comes from the cost in total energy of taking an electron from one atom's O 1s, In 3d, Ga 2p or Zn 2p shell and out of the cell, while the valence electrons relax, without spin, and the atoms and the other core electrons are held. That cost less the 1s level's depth is set against its mean over eight O, or two atoms of that metal, drawn at random from the perfect cell, and the difference is added to the initial-state shift. A defect's cell is aligned with the perfect one on the levels of the half of the atoms that lie furthest from the defect. The atoms described are any hydroxyl's O, the nearest metal to any H on metal and, where electrons are trapped, the nearby metal or pair of metals whose spheres gain most s electrons in r²SCAN. Beside an H, those must also match the metals that hold the electrons in our DFT code. If that leaves no O or no metal, the most changed one is added, which is that within 4 Å whose 1s level the defect moves most, up or down. In, Ga and Zn count as bonded to O within 2.65, 2.35 and 2.5 Å, and to H within 2.45, 2.2 and 2.25, and H to O within 1.3.", "film's_making": "The film is modelled by 8 cubic, periodic and stoichiometric cells of 174 atoms, with no surface and no hydrogen of their own. A learned potential cooled each from a melt, at 10 K/ps from 1,900 to 700 K, at no pressure. r²SCAN relaxed the cells to zero pressure, though a cube keeps a shear stress of about 1 GPa, and aged them: it put a vacancy (neutral, and +2) or a proton at each O, or a hydride beside each metal atom, relaxed, undid that and relaxed again, and kept any form that was over 0.04 eV lower with no O–O or metal–metal bond. A wider search can still find lower ones. A sputtered or ALD film isn't made so, and its structure may differ.", "known_errors": "An initial-state shift can have the wrong sign beside a defect: in our first 450 or so defects, r²SCAN's hole added 0.4 to 1.0 eV at a hydroxyl, and took 0.3 to 1.0 eV from a metal with trapped electrons, 0.2 ± 0.1 from a hydride's metal and 0.1 ± 0.2 from an O beside a vacancy. Beside a charged defect that was alone, with no free carriers, the shifts would be roughly 0.2 eV higher for each positive charge and lower for each negative one, which can be 100% of them, and that isn't added. The few drawn atoms leave the zero of the shifts with a hole unsure by about 0.04 eV, or 8% of a shift of 0.5 eV. In five defects' cells, a cutoff of 600 eV or four k-points moved r²SCAN's shifts by at most 0.01 eV, or 2% of their mean size. Between gases, such shifts were within about 5% of those of PySCF with all electrons, though each metal had only two or three gases. No larger cell was tried, and no second code has repeated a film.", "lab_check": "Against hydroxyls' measured O 1s shifts in eight crystalline hydroxides and oxyhydroxides, r²SCAN's were 14% (0.16 eV) off on average, mostly too small, which passes our bar of 25%. LAK's and HSE06's were 12% off. In amorphous InGaZnO₄, ZnGa₂O₄ and ZnAl₂O₄, seven separations of O 1s from a metal's line, less the same in that metal's own oxide, were 92% (0.23 eV) off in r²SCAN, which misses that bar, though the sources themselves scatter by 0.1 to 0.3 eV. The shifts of metal–metal bonds in GaSe and InSe had the right sign and were 33% too small, but are too few for a test. No shift at a vacancy or a hydride was checked.", "series": "XPS shifts: single H atoms in oxygen vacancies in amorphous In–Ga–Zn oxide (In:Ga:Zn = 3:2:1)", "cell": {"name": "cell 6, site 150", "atoms_with_no_defect": "In36 Ga24 Zn12 O102", "side_Å": 13.09, "film's_density_g/cm³": 6.15}, "charge": "−1", "hydrogen_is": "H on metal", "metals_about_the_vacant_site_in_the_perfect_film": "InGaZn", "atoms_within_4_Å_of_the_defect_or_described_below,_by_their_numbers_in_this_cell,_xyz_in_Å": "the vacant site: 0.01 0.17 0.45; H 173: 0.00 0.00 0.00; Ga 59: -0.67 1.01 -1.09; Zn 64: 1.65 -0.72 0.34; In 5: 0.77 1.64 1.91; O 94: 2.18 1.42 0.24; O 153: -1.75 -0.29 -1.89; O 86: 1.96 -0.14 2.17; O 106: -1.66 -2.00 0.70; O 128: 0.58 1.93 -2.05; O 115: -0.69 0.72 3.43; O 171: -2.85 0.94 1.49; O 124: 1.60 -2.70 0.59; O 162: -1.82 2.48 -0.85; Ga 44: -2.88 -0.90 1.48; O 141: 0.14 -2.57 -2.14; Ga 46: -1.63 -2.12 -2.08; In 11: -0.98 3.66 0.96; O 93: 3.54 -0.91 -0.44; In 19: -0.48 -3.36 1.80; Ga 47: -2.30 1.63 3.17; Zn 66: 1.87 -1.68 3.35; O 117: 0.04 -2.31 3.52; In 7: 2.45 2.89 -1.16; O 137: 1.96 -0.72 -3.39", "about_this_form": ["A wider search in r²SCAN has since found a lower form at this site and charge.", "Its H is bonded as at charge +1, and metals nearby trap the two further electrons. Except in Ga-rich films with no In, such forms nearly always lie over their site's form at +1 in HSE06, even with the Fermi level at the conduction edge."], "atoms": [{"line": "O 1s of atom 86", "is": "the most changed O within 4 Å", "neighbours_(and_how_many_O_each_metal_has)": "Zn at 1.94 Å (4 O), Zn at 1.95 Å (4 O), In at 2.15 Å (4 O), In at 2.46 Å (6 O)", "from_the_defect_Å": 2.62, "in_the_perfect_film": "Zn at 2.06 Å (4 O), Zn at 2.12 Å (4 O), In at 2.13 Å (5 O), In at 2.28 Å (5 O), In at 2.51 Å (6 O)", "moved_from_there_Å": 0.48, "initial-state_shift_in_r²SCAN_eV": -0.71, "of_which_the_change_from_the_perfect_film_eV": -0.61, "shift_with_the_hole_eV": {"r²SCAN": -0.83, "LAK": -0.9, "HSE06": -0.89}}, {"line": "Ga 2p of atom 59", "is": "the nearest metal to an H on metal", "neighbours": "O at 1.83, 1.86 and 1.89 Å; H at 1.63 Å; nearest metal Zn at 3.22 Å", "from_the_defect_Å": 1.63, "in_the_perfect_film": "O at 1.82, 1.85, 1.86 and 1.88 Å; nearest metal Zn at 3.25 Å", "moved_from_there_Å": 0.19, "initial-state_shift_in_r²SCAN_eV": 0.51, "of_which_the_change_from_the_perfect_film_eV": 0.67, "shift_with_the_hole_eV": {"r²SCAN": 0.23, "LAK": 0.22, "HSE06": 0.25}}, {"line": "In 3d of atom 11", "is": "a metal with a share of the trapped electrons", "neighbours": "O at 2.18, 2.18, 2.18 and 2.31 Å; nearest metal In at 2.84 Å", "from_the_defect_Å": 3.67, "in_the_perfect_film": "O at 2.07, 2.10, 2.14, 2.21, 2.23 and 2.50 Å; nearest metal In at 3.14 Å", "moved_from_there_Å": 0.41, "s_electrons_gained_in_r²SCAN": 0.13, "initial-state_shift_in_r²SCAN_eV": 0.47, "of_which_the_change_from_the_perfect_film_eV": 0.43, "shift_with_the_hole_eV": {"r²SCAN": -0.04, "LAK": -0.07, "HSE06": -0.07}}, {"line": "In 3d of atom 5", "is": "a metal with a share of the trapped electrons", "neighbours": "O at 2.10, 2.15, 2.20 and 2.30 Å; nearest metal In at 2.84 Å", "from_the_defect_Å": 2.21, "in_the_perfect_film": "O at 2.06, 2.10, 2.13, 2.14 and 2.15 Å; nearest metal Zn at 3.05 Å", "moved_from_there_Å": 0.22, "s_electrons_gained_in_r²SCAN": 0.12, "initial-state_shift_in_r²SCAN_eV": 0.16, "of_which_the_change_from_the_perfect_film_eV": 0.32, "shift_with_the_hole_eV": {"r²SCAN": -0.36, "LAK": -0.41, "HSE06": -0.41}}], "other_atoms_within_4_Å": {"columns": "the atom (and its neighbours), its distance from the defect in Å, its initial-state shift in r²SCAN, and the change in that from the perfect film, in eV", "rows": ["Zn 64 (4 O and 1 H, was 4 O) 1.83 0.57 0.25", "O 94 (In3Zn, was In3) 2.51 -0.31 0.02", "O 153 (InGa2) 2.59 0.59 0.39", "O 106 (In2Ga, was In2Ga2) 2.69 -0.52 -0.50", "O 128 (In2Ga) 2.88 -0.11 -0.07", "O 115 (In2Ga2) 3.11 0.20 -0.17", "O 171 (InGa2) 3.14 0.26 -0.03", "O 124 (In3Zn) 3.19 0.26 -0.12", "O 162 (In3Ga) 3.19 0.35 0.10", "Ga 44 (4 O) 3.25 0.01 -0.27", "O 141 (InGa2) 3.35 0.30 -0.21", "Ga 46 (4 O, was 5 O) 3.38 0.10 0.03", "O 93 (In2GaZn, was InGaZn) 3.68 0.52 0.12", "In 19 (6 O) 3.81 -0.17 -0.31", "Ga 47 (4 O) 3.86 -0.05 -0.21", "Zn 66 (4 O) 3.90 0.00 -0.22", "O 117 (InGaZn) 3.94 0.20 -0.20", "In 7 (5 O) 3.96 0.17 0.10", "O 137 (InGa2) 3.98 0.17 -0.23"]}, "initial-state_shifts_in_r²SCAN_of_the_cell's_101_O": {"mean_change_from_the_perfect_film_of_the_13_within_4_Å_eV": -0.12, "greatest_eV": {"here": 0.83, "at_the_same_sites_in_the_perfect_film": 0.76}, "number_over_+0.8_eV": {"here": 1, "at_the_same_sites_in_the_perfect_film": 0}}, "rough_addition_to_the_shifts_beside_the_defect_if_it_were_alone,_with_no_background_or_free_carriers,_as_a_point_charge_in_the_film's_calculated_static_permittivity_eV": -0.18, "mean_seconds_for_one_hole_on_16_vCPUs,_with_the_last_two_starting_from_r²SCAN's_orbitals": {"the start in PBEsol": 285, "r²SCAN": 473, "LAK": 580, "HSE06": 2830}, "run_times": ["r²SCAN ground state, with core levels and field gradients, in VASP, 2 runs (174 atoms): 452 to 574 s each on 16 vCPUs (AMD EPYC, Intel Xeon).", "single points with a core hole in r²SCAN, then LAK, then HSE06, in VASP, 4 runs (174 atoms): 3,204 to 5,471 s each on 16 vCPUs (AMD EPYC).", "LAK ground state, with core levels and field gradients, in VASP (174 atoms): 892 s on 16 vCPUs (AMD EPYC).", "HSE06 ground state, with core levels and field gradients, in VASP (174 atoms): 4,229 s on 16 vCPUs (AMD EPYC)."]}